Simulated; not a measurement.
{"formula": "LaPt2Au4", "space_group": "I4/mmm", "property": "electric field gradients and quadrupole couplings", "method": {"name": "r²SCAN", "program": "dft", "known_error": "These runs use's own PAW data, which differ from the ground state's."}, "notes": ["The gradients are for atoms at rest. Vzz is the tensor's principal value of largest size. A coupling is the size of eQVzz/h, for the isotope's tabulated quadrupole moment Q (Stone, IAEA, INDC(NDS)-0833, 2021).", "Spin–orbit coupling is left out, which can move the gradients at and beside Pt and Au. In our tests it moved some heavy elements' by next to nothing, and Bi's in Bi₂Se₃ by over half.", "We haven't compared a gradient at Pt with measurement, so the known error doesn't cover it."], "caution": "Some of these results are doubtful; see the notes after them.", "values": {"sites": {"La": {"Vzz_1e21_V_per_m2": 2.25, "asymmetry": 0.0, "isotope": "139La", "quadrupole_coupling_size_MHz": 11.2, "highest_NQR_line_MHz": 2.4}, "Pt": {"Vzz_1e21_V_per_m2": -13.8, "asymmetry": 0.0}, "Au": {"Vzz_1e21_V_per_m2": 23.9, "asymmetry": 0.97, "Vzz_axis": "at right angles to c (towards a neighbouring La)", "isotope": "197Au", "quadrupole_coupling_size_MHz": 317, "highest_NQR_line_MHz": 181}}}, "structure": {"cell": {"a": 6.995, "c": 5.48}, "sites": [["La", "2a", 0, 0, 0], ["Pt", "4d", 0, 0.5, 0.25], ["Au", "8h", 0.3024, 0.3024, 0]], "relaxed_in": "r²SCAN", "starting_structure": "a calculated one from the Alexandria database"}, "ground_state": {"method": "r²SCAN", "program": "dft", "energy_above_hull_meV_per_atom": 96, "magnetic_order": "none"}, "notes_on_the_results": {"notes": ["By Löwdin's projections in the DFT code, Au's d orbitals hold 9.67 electrons, and dxy + dx²−y² − (dxz + dyz)/2 − dz² is +0.03, with z along the axis of Vzz. These counts move charge from anions to cations, so they compare only between sites with like neighbours, and to about 0.03 electron. A positive imbalance makes Vzz more positive, but uneven p orbitals, which aren't counted, often outweigh it.", "The gradient at Pt is what is left of large parts that cancel.", "The gradient at Au is less sure than the known error says. Those of linear gold(I) were 11 to 38% too small, and those of square-planar gold(III) up to 1.9 mm/s off, most of all where the measured one is near zero.", "At La and Pt, a coarser mesh of k-points may change the gradient by up to a quarter, or by 0.04 × 10²¹ V/m² where it is small.", "Where the asymmetry is near 1, Vzz's sign and axis say little."]}, "run_times": {"this_property": ["r²SCAN single point with electric field gradients (7 atoms, 2,880 k-points): 4.2 min on 4 vCPUs (Intel Xeon).", "r²SCAN single point with electric field gradients on a coarser k-mesh as a check (7 atoms, 1,372 k-points): 24 s on 4 vCPUs (Intel Xeon).", "r²SCAN single point (7 atoms, 9×9×9 k-mesh): 11 s on 4 vCPUs (AMD EPYC).", "Together these used 19 vCPU-minutes."]}}